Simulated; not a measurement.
{"step": "SiCl3CH3* → CH3* + SiCl3*", "face": "TaSi₂(10-12)", "about": "Part of a network of reactions for the thermal atomic layer deposition of TaSi2 on itself. The slab was cut from the crystal at rev-vdW-DF2's lattice (a = 4.800, c = 6.586 Å), and is 7.6 Å thick, with its lowest 52% of atoms held and Si outermost. In rev-vdW-DF2 it had the lowest surface energy of 24 endings of 6 low-index faces that aren't polar, each in its smallest cell, at chemical potentials midway between those of the film's equilibria with its two neighbouring solids. In rev-vdW-DF2's tests of this slab with Cl, CO and an adatom, a finer k-mesh than the energies' moved an energy of adsorption by up to 0.009 eV (0.6%), a wider cell (where the site was the same) by 0.01 eV (0.7%), and more held layers by 0.06 eV (3.8%), where the percentages are of those energies' mean size.", "method": "Plane-wave PAW DFT in our DFT code. rev-vdW-DF2 made the structures and vibrations, from starts that learned potentials proposed, and r²SCAN+rVV10, optB88-vdW and RPBE are single points on those structures. optB88-vdW is close kin to rev-vdW-DF2, so their agreement shows little, and RPBE has no dispersion, so it binds large fragments too weakly. A star marks what is adsorbed. Each fragment is alone in its cell on a clean face, where a film that grows is crowded and rough. Energies are electronic, with no zero-point energy unless they say so. The slab is Ta27Si60, with its lowest 45 atoms held, in a cell of 1.53 nm² by 27.5 Å, with a dipole correction. Its k-mesh is 2×2 shifted for structures and 3×3 shifted for energies, which are extrapolated from a Gaussian smearing of 0.2 eV. Each energy had a search for lower electronic states. rev-vdW-DF2's also tested for a magnet, and the other methods have spin only where it found one. Wavenumbers are with the slab held still, so by the reduced mass the stretch of a bond to one of its atoms is too low, by up to about half where that atom is much the lighter. Reactants and products are each at their lowest found, and apart, from runs that aren't among those timed here. For a metal complex that any cycle doses, a whole silane, H2, O2, O3 and N2O, that is only among the forms in which it lands from the gas. Free molecules and solids were relaxed in rev-vdW-DF2 too, in cells and meshes of their own, and each method has one cutoff for them and the slab. Atoms count as bonded within 1.22 times the sum of their covalent radii plus 0.1 Å, and hollows of different stacking aren't told apart.", "search": "The learned potential PET-MAD began 36 scans and 80 guesses with the bonds half made, and refined the lowest. Another learned potential climbed from 32 copies of the lowest tops. DFT tried 4 of the lowest paths, and a lower one may exist. Moves between sites and conformers are taken to be faster than the step. One calculator jumped between all these structures, which is the likely cause of any warning on its trajectory's energy.", "known_errors": ["Against 15 barriers of small molecules on Ru, Rh, Ir and NiAl, derived from measurements (three are those of functionals that match molecular beams, one of them RPBE), the mean absolute error was 0.41 eV (46% of the mean size) in rev-vdW-DF2, 0.50 (55%) in r²SCAN+rVV10, 0.35 (39%) in optB88-vdW and 0.16 (18%) in RPBE. On average rev-vdW-DF2 put the 7 from the gas 0.56 eV (77%) too low, the 5 splittings on the surface 0.29 eV (31%) too low and the 3 recombinations 0.28 eV (22%) too high. In rev-vdW-DF2, 29 differences between them of over 0.2 eV (0.87 on average) were 58% off, and 86% had the right sign. So rev-vdW-DF2 missed our pass mark (0.2 eV and 25%, with differences under 50% off and 85% right in sign). RPBE met it. Trends between faces are barely tested. No measured case had a halogen, a precursor or a large ligand, or was on Mo or a silicide.", "A random 162 steps were searched again on PET-MAD alone, about three times as hard and from another seed. In rev-vdW-DF2 its top was over 0.1 eV lower (about 14% of a typical barrier) in 24, and that much higher in 11. Only 10 of the lower ones were converged saddles that lead to the products, and those were at most 0.5 eV lower.", "As a test of the program alone, VASP made r²SCAN+rVV10 single points on the same structures for 1099 steps of smaller fragments without spin. Its barriers differed from our DFT code's by a mean 0.004 eV (0.6% of their mean size), and by at most 0.03."], "outcome": "The top is a saddle that was converged on DFT's forces, with a negative curvature along its mode. DFT relaxations from its two sides gave the structures before and after it. Those could stop at 0.05 eV/Å, so either may be a shelf and no true minimum.", "top_above_the_reactants_eV": {"rev-vdW-DF2": 1.6, "r²SCAN+rVV10": 1.74, "optB88-vdW": 1.68, "RPBE": 1.95, "range": "0.35 eV, 20% of their mean size (0.14 eV without RPBE)"}, "top_above_the_free_molecule_eV": {"rev-vdW-DF2": 1.16, "r²SCAN+rVV10": 1.3, "optB88-vdW": 1.13, "RPBE": 2.16, "range": "1.03 eV, 72% of their mean size (0.17 eV without RPBE)", "signs": "agree"}, "reaction_energy_eV": {"rev-vdW-DF2": -0.46, "r²SCAN+rVV10": -0.51, "optB88-vdW": -0.35, "RPBE": 0.04, "range": "0.55 eV, 162% of their mean size (0.16 eV without RPBE)", "signs": "differ, but only by RPBE's"}, "rates": {"about": "By transition-state theory, at kT/h over the highest in free energy of the top and the two sides, with no tunnelling, diffusion or count of equivalent paths. Where two fragments meet, a constant is per site, and is to be multiplied by both coverages. The adsorbate's atoms vibrate harmonically on a rigid slab, with imaginary modes and those under 50 cm⁻¹ raised to that, which understates the entropy of what is loosely bound.", "°C": [200, 300, 400], "forward": {"rev-vdW-DF2_zero_point_change_to_the_top_eV": -0.06, "rev-vdW-DF2_prefactor_over_the_top_at_300_°C_per_s": "6.6e+11", "log10_rate_constant_per_s": {"rev-vdW-DF2": [-4.6, -1.7, 0.3], "r²SCAN+rVV10": [-6.1, -3.0, -0.7], "optB88-vdW": [-5.4, -2.4, -0.3], "RPBE": [-8.3, -4.8, -2.3], "range": [3.7, 3.1, 2.6], "range_without_RPBE": [1.5, 1.3, 1.0]}}, "backward": {"rev-vdW-DF2_zero_point_change_to_the_top_eV": -0.02, "rev-vdW-DF2_prefactor_over_the_top_at_300_°C_per_s": "5.3e+12", "log10_rate_constant_per_s": {"rev-vdW-DF2": [-9.1, -5.2, -2.5], "r²SCAN+rVV10": [-11.2, -7.0, -4.0], "optB88-vdW": [-8.7, -5.0, -2.3], "RPBE": [-7.4, -3.9, -1.4], "range": [3.8, 3.1, 2.6], "range_without_RPBE": [2.5, 2.0, 1.7]}}, "from_the_gas": {"about": "Of an ideal gas that is trapped at every collision, and then either leaves or takes this step, on 15 sites a nm².", "collisions_per_site_and_s_at_10_Pa": [6600.0, 6000.0, 5500.0], "log10_chance_per_collision": {"rev-vdW-DF2": [-16.7, -14.4, -12.8], "r²SCAN+rVV10": [-18.2, -15.6, -13.8], "optB88-vdW": [-16.4, -14.1, -12.5], "RPBE": [-27.3, -23.2, -20.2], "range": [10.9, 9.1, 7.7], "range_without_RPBE": [1.8, 1.5, 1.3]}}}, "in_rev-vdW-DF2": {"apart": {"SiCl3CH3*": "no bond to the slab", "CH3*": "C to 1 Si and 1 Ta; H to 1 Ta", "SiCl3*": "Si to 1 Ta"}, "along_the_path": {"before": {"eV_against_the_top_on_the_structures_mesh": -1.57, "parting_C1–Si5_Å": 1.85, "bonded": "no bond to the slab"}, "top": {"eV_against_the_top_on_the_structures_mesh": 0.0, "parting_C1–Si5_Å": 2.34, "bonded": "C to 1 Ta; H to 1 Ta; Si to 1 Si"}, "after": {"eV_against_the_top_on_the_structures_mesh": -1.5, "parting_C1–Si5_Å": 3.88, "bonded": "C to 1 Si and 1 Ta; H to 1 Ta; Si to 1 Si"}}, "at_the_top": {"bonds_to_the_slab_Å": {"C1–Ta(s)": [2.67], "H3–Ta(s)": [2.21], "Si5–Si(s)": [2.46]}, "own_bonds_Å": {"C1–H2": 1.09, "C1–H3": 1.11, "C1–H4": 1.09, "C1–Si5": 2.34, "Si5–Cl6": 2.09, "Si5–Cl7": 2.09, "Si5–Cl8": 2.16}, "bader_charge_e": -0.44, "bader_charges_e": {"C1": -0.46, "H2": 0.07, "H3": 0.01, "H4": 0.06, "Si5": 2.05, "Cl6": -0.72, "Cl7": -0.73, "Cl8": -0.72}, "work_function_eV": {"clean": 4.94, "with_it": 5.49}, "d_band_centre_of_the_bonded_atoms_when_clean_eV": 0.62, "largest_move_of_a_slab_atom_Å": 0.2, "wavenumbers_cm-1": "451i 12 28 43 84 85 113 184 189 231 251 292 372 426 465 525 637 779 891 1213 1364 2806 3057 3162", "structure_Å": "C1 0.00 0.00 1.73; H2 1.00 0.04 1.32; H3 -0.84 -0.66 1.42; H4 -0.28 0.75 2.47; Si5 0.70 -2.11 2.46; Cl6 2.15 -1.18 3.65; Cl7 -1.13 -2.42 3.42; Cl8 1.47 -4.12 2.61; Ta(s) -0.97 -0.24 -0.75; Si(s) 0.62 -2.30 0.01"}}, "notes": ["SiCl3CH3* is taken as it lands from the gas, with no full bond from its Si to the slab. A form with one may be much lower, and may be the one in which it lands on another face.", "In RPBE the reactant lies above the free molecule at this structure, so that method's rates here mean little."], "run_times": ["a search for a fragment's poses with the learned potential PET-MAD (95 atoms): 654 s on 16 vCPUs (AMD EPYC).", "a search for a step's saddles with the learned potential PET-MAD (95 atoms): 4,904 s on 16 vCPUs (Intel Xeon).", "rev-vdW-DF2 search for a saddle and its ends in our DFT code, with the learned potential PET-MAD choosing the steps, 3 runs (95 atoms): 1,579 to 9,664 s each on 16 vCPUs (AMD EPYC, Intel Xeon).", "rev-vdW-DF2 relaxation of a slab in our DFT code (87 atoms): 36 s on 16 vCPUs (AMD EPYC).", "rev-vdW-DF2 single point on a slab in our DFT code, with a search for lower electronic states, 3 runs (87 to 95 atoms): 43 to 1,543 s each on 16 vCPUs (AMD EPYC, Intel Xeon).", "r²SCAN+rVV10 single point on a slab in our DFT code, with a search for lower electronic states, 2 runs (87 to 95 atoms): 309 to 410 s each on 16 vCPUs (AMD EPYC).", "optB88-vdW single point on a slab in our DFT code, with a search for lower electronic states, 2 runs (87 to 95 atoms): 97 to 106 s each on 16 vCPUs (AMD EPYC).", "RPBE single point on a slab in our DFT code, with a search for lower electronic states, 2 runs (87 to 95 atoms): 67 to 112 s each on 16 vCPUs (AMD EPYC, Intel Xeon).", "searches for saddles and their ends with a learned potential, and not DFT (95 atoms): 40 s on one shared H100.", "rev-vdW-DF2 relaxation of a held top in our DFT code, with the learned potential PET-MAD choosing the steps (95 atoms): 158 s on 16 vCPUs (Intel Xeon).", "rev-vdW-DF2 force constants of an adsorbate by finite differences in our DFT code, 2 runs (95 atoms): 544 to 592 s each on 16 vCPUs (AMD EPYC)."]}